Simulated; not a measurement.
{"formula": "LiGaCl4", "space_group": "P2_1/c", "property": "phonon spectrum", "method": {"name": "harmonic phonons by finite displacements in r²SCAN", "program": "The DFT code for the forces and phonopy 4.13 for the interpolation, with our own scripts for the force constants and sums", "known_error": "In our tests of r²SCAN on insulators without moments, the highest optical frequency at Γ, without any longitudinal shift, was typically 1.3% from the measured one (91 crystals) and the entropy at 298 K 1.2% (62), with nine in ten within about 6 and 4%, but one soft polar mode was 30% too low."}, "notes": ["The force constants are from frozen waves at 8 distinct wavevectors, on a superlattice that is at least 13 Å across.", "The LO–TO splitting is from Born charges and ε∞ found by perturbation theory with r²SCAN.", "The optical frequencies at Γ are without the shift of the longitudinal modes.", "The sums over the modes are given whether or not the crystal survives to each temperature, and leave out anharmonicity and thermal expansion.", "An instability between the calculated wavevectors could be missed, as could a weak one to a uniform strain.", "The Debye temperature is that of a Debye spectrum with the same mean frequency, and can lie far from the usual one, which rests on the sound waves.", "The dispersion's lines are in the reciprocal axes of the conventional cell, and run from Γ up to the wave that doubles the primitive cell. A point with * is interpolated, which is least sure for the lowest branches, and can make a real mode imaginary. At ζ = 0 the longitudinal modes have their shift for that direction.", "Wavevectors q are in the reciprocal axes of the conventional cell.", "The remaining notes are on the crystal's structure and ground state.", "The gap of a halide in r²SCAN is typically 25 to 35% too narrow, by our tests."], "structure": {"cell": {"a": 7.026, "b": 6.546, "c": 12.919, "beta": 92.95}, "sites": [["Li", "4e", 0.1488, 0.019, 0.3683], ["Ga", "4e", 0.2987, 0.1734, 0.6021], ["Cl", "4e", 0.0699, 0.1894, 0.1903], ["Cl", "4e", 0.1871, 0.6358, 0.0674], ["Cl", "4e", 0.3096, 0.1819, 0.9509], ["Cl", "4e", 0.432, 0.6767, 0.8086]], "relaxed_in": "r²SCAN", "starting_structure": "a calculated one from the Materials Project"}, "values": {"has_imaginary_modes": false, "highest_frequency_cm-1": 417, "optical_frequencies_at_gamma_cm-1": [30, 38, 42, 47, 47, 52, 58, 58, 61, 63, 63, 66, 71, 72, 77, 78, 79, 90, 90, 92, 94, 115, 115, 118, 119, 120, 125, 128, 130, 132, 134, 145, 146, 147, 148, 150, 156, 159, 161, 167, 169, 173, 185, 194, 202, 225, 235, 238, 238, 256, 257, 260, 284, 338, 338, 339, 340, 351, 352, 352, 355, 372, 377, 378, 380, 394, 395, 401, 410], "highest_longitudinal_frequency_at_gamma_cm-1": 417, "frequencies_at_zone_boundary_cm-1": {"q = (0, 0, 1/2)": [20, 20, 23, 23, 35, 35, 50, 50, 52, 52, 60, 60, 63, 63, 69, 69, 74, 74, 76, 76, 91, 91, 94, 94, 116, 116, 121, 121, 122, 122, 129, 129, 136, 136, 140, 140, 150, 150, 157, 157, 160, 160, 167, 167, 181, 181, 212, 212, 229, 229, 240, 240, 258, 258, 283, 283, 338, 338, 340, 340, 351, 351, 355, 355, 375, 375, 380, 380, 398, 398, 412, 412], "q = (0, 1/2, 0)": [31, 31, 36, 36, 40, 40, 48, 48, 55, 55, 57, 57, 61, 61, 69, 69, 74, 74, 79, 79, 90, 90, 94, 94, 113, 113, 114, 114, 122, 122, 131, 131, 140, 140, 145, 145, 146, 146, 153, 153, 162, 162, 167, 167, 187, 187, 191, 191, 230, 230, 238, 238, 255, 255, 273, 273, 338, 338, 339, 339, 355, 355, 360, 360, 378, 378, 386, 386, 393, 393, 403, 403], "q = (0, 1/2, 1/2)": [31, 31, 37, 37, 41, 41, 51, 51, 52, 52, 56, 56, 63, 63, 64, 64, 77, 77, 79, 79, 90, 90, 92, 92, 113, 113, 118, 118, 123, 123, 126, 126, 139, 139, 142, 142, 152, 152, 157, 157, 158, 158, 167, 167, 185, 185, 193, 193, 230, 230, 236, 236, 256, 256, 273, 273, 339, 339, 339, 339, 355, 355, 359, 359, 378, 378, 384, 384, 399, 399, 400, 400], "q = (1/2, 0, 0)": [32, 36, 38, 39, 43, 46, 49, 50, 52, 56, 63, 64, 64, 70, 70, 71, 74, 77, 78, 87, 88, 93, 97, 102, 107, 114, 117, 117, 122, 123, 123, 127, 136, 140, 141, 142, 146, 151, 152, 153, 154, 159, 168, 171, 184, 189, 203, 208, 230, 239, 241, 241, 252, 262, 282, 285, 337, 337, 339, 340, 350, 353, 354, 359, 377, 378, 379, 388, 393, 396, 405, 410], "q = (1/2, 0, 1/2)": [36, 36, 40, 40, 43, 43, 47, 47, 57, 57, 63, 63, 68, 68, 72, 72, 75, 75, 83, 83, 89, 89, 100, 100, 109, 109, 120, 120, 122, 122, 127, 127, 134, 134, 142, 142, 147, 147, 154, 154, 160, 160, 171, 171, 186, 186, 204, 204, 234, 234, 246, 246, 255, 255, 284, 284, 337, 337, 339, 339, 352, 352, 356, 356, 374, 374, 386, 386, 395, 395, 408, 408], "q = (1/2, 1/2, 0)": [38, 38, 42, 42, 46, 46, 52, 52, 58, 58, 59, 59, 65, 65, 69, 69, 78, 78, 83, 83, 87, 87, 100, 100, 111, 111, 119, 119, 121, 121, 131, 131, 136, 136, 144, 144, 146, 146, 151, 151, 162, 162, 167, 167, 194, 194, 197, 197, 234, 234, 241, 241, 255, 255, 271, 271, 337, 337, 338, 338, 354, 354, 361, 361, 374, 374, 388, 388, 397, 397, 398, 398], "q = (1/2, 1/2, 1/2)": [41, 41, 41, 41, 49, 49, 51, 51, 58, 58, 62, 62, 62, 62, 70, 70, 73, 73, 85, 85, 88, 88, 98, 98, 110, 110, 119, 119, 122, 122, 132, 132, 139, 139, 140, 140, 148, 148, 150, 150, 164, 164, 164, 164, 194, 194, 196, 196, 234, 234, 241, 241, 257, 257, 270, 270, 337, 337, 338, 338, 356, 356, 358, 358, 376, 376, 388, 388, 397, 397, 397, 397]}, "dispersion_cm-1": {"(ζ, 0, 0)": {"ζ = 0": [0, 0, 0, 30, 38, 42, 47, 47, 51, 58, 58, 61, 63, 63, 66, 71, 72, 77, 78, 79, 90, 91, 92, 94, 115, 116, 118, 119, 120, 125, 128, 130, 132, 134, 145, 146, 147, 148, 150, 156, 161, 167, 168, 169, 173, 185, 194, 202, 235, 238, 238, 252, 257, 260, 284, 285, 338, 339, 339, 340, 351, 352, 352, 361, 377, 378, 379, 380, 395, 401, 410, 410], "ζ = 1/4*": [17, 21, 34, 41, 43, 43, 47, 50, 52, 56, 56, 64, 64, 67, 70, 70, 74, 75, 78, 84, 86, 89, 95, 100, 111, 116, 117, 119, 120, 121, 128, 131, 135, 136, 142, 143, 146, 149, 151, 155, 157, 162, 170, 170, 180, 186, 199, 206, 232, 237, 240, 248, 255, 261, 283, 285, 337, 338, 339, 340, 350, 352, 354, 360, 376, 378, 379, 386, 394, 397, 408, 410], "ζ = 1/2": [32, 36, 38, 39, 43, 46, 49, 50, 52, 56, 63, 64, 64, 70, 70, 71, 74, 77, 78, 87, 88, 93, 97, 102, 107, 114, 117, 117, 122, 123, 123, 127, 136, 140, 141, 142, 146, 151, 152, 153, 154, 159, 168, 171, 184, 189, 203, 208, 230, 239, 241, 241, 252, 262, 282, 285, 337, 337, 339, 340, 350, 353, 354, 359, 377, 378, 379, 388, 393, 396, 405, 410]}, "(0, ζ, 0)": {"ζ = 0": [0, 0, 0, 30, 39, 42, 47, 47, 51, 58, 58, 61, 63, 64, 66, 72, 73, 77, 78, 79, 90, 90, 92, 94, 115, 115, 118, 119, 120, 125, 128, 130, 134, 136, 145, 146, 147, 148, 150, 159, 159, 161, 167, 169, 185, 188, 194, 202, 225, 238, 238, 241, 256, 257, 260, 287, 338, 338, 340, 340, 351, 352, 355, 372, 374, 377, 378, 392, 394, 395, 401, 411], "ζ = 1/4*": [18, 19, 24, 36, 39, 40, 46, 51, 53, 55, 58, 60, 62, 64, 66, 67, 74, 77, 78, 79, 89, 90, 93, 94, 114, 115, 115, 117, 120, 124, 130, 131, 137, 140, 144, 145, 145, 149, 151, 156, 160, 162, 167, 168, 184, 189, 193, 198, 226, 236, 237, 239, 253, 256, 266, 282, 338, 338, 339, 340, 352, 354, 357, 367, 376, 378, 380, 391, 393, 394, 401, 407], "ζ = 1/2": [31, 31, 36, 36, 40, 40, 48, 48, 55, 55, 57, 57, 61, 61, 69, 69, 74, 74, 79, 79, 90, 90, 94, 94, 113, 113, 114, 114, 122, 122, 131, 131, 140, 140, 145, 145, 146, 146, 153, 153, 162, 162, 167, 167, 187, 187, 191, 191, 230, 230, 238, 238, 255, 255, 273, 273, 338, 338, 339, 339, 355, 355, 360, 360, 378, 378, 386, 386, 393, 393, 403, 403]}, "(0, 0, ζ)": {"ζ = 0": [0, 0, 0, 30, 38, 42, 47, 47, 51, 58, 58, 61, 63, 63, 66, 71, 73, 77, 78, 79, 90, 90, 92, 94, 115, 118, 119, 120, 120, 125, 128, 130, 132, 134, 146, 146, 147, 148, 156, 158, 161, 163, 167, 169, 173, 185, 202, 222, 225, 235, 238, 238, 257, 260, 283, 284, 338, 339, 339, 340, 351, 352, 352, 358, 376, 377, 378, 380, 395, 401, 410, 413], "ζ = 1/4*": [10, 12, 18, 28, 33, 45, 47, 48, 50, 55, 59, 61, 62, 64, 65, 72, 72, 75, 77, 78, 90, 93, 93, 94, 115, 117, 119, 121, 122, 123, 130, 130, 133, 135, 143, 143, 149, 149, 157, 157, 161, 162, 167, 167, 177, 184, 205, 219, 226, 233, 239, 239, 257, 259, 283, 284, 338, 339, 340, 340, 351, 352, 353, 357, 375, 377, 378, 380, 396, 400, 411, 413], "ζ = 1/2": [20, 20, 23, 23, 35, 35, 50, 50, 52, 52, 60, 60, 63, 63, 69, 69, 74, 74, 76, 76, 91, 91, 94, 94, 116, 116, 121, 121, 122, 122, 129, 129, 136, 136, 140, 140, 150, 150, 157, 157, 160, 160, 167, 167, 181, 181, 212, 212, 229, 229, 240, 240, 258, 258, 283, 283, 338, 338, 340, 340, 351, 351, 355, 355, 375, 375, 380, 380, 398, 398, 412, 412]}}, "density_of_states": {"bin_width_cm-1": 25, "percent_of_modes": [1, 9, 14, 9, 9, 11, 9, 4, 1, 6, 4, 1, 0, 6, 7, 8, 2]}, "mean_frequency_cm-1": 180, "mean_frequency_by_element_cm-1": {"Li": 216, "Ga": 194, "Cl": 168}, "debye_temperature_of_the_mean_frequency_K": 345, "widest_gap_cm-1": 42, "branch_groups": [{"branches": 56, "range_cm-1": [0, 294], "kinetic_energy_percent": {"Cl": 66, "Li": 20, "Ga": 14}}, {"branches": 4, "range_cm-1": [336, 340], "kinetic_energy_percent": {"Cl": 97}}, {"branches": 12, "range_cm-1": [350, 417], "kinetic_energy_percent": {"Cl": 60, "Ga": 35}}], "zero_point_energy_meV_per_atom": 33.5, "vibrational_free_energy_meV_per_atom": {"50 K": 32, "100 K": 27, "200 K": 5, "298 K": -27, "600 K": -167, "1000 K": -413}, "vibrational_entropy_J_per_K_mol_atoms": {"50 K": 5.8, "100 K": 14.2, "200 K": 26.9, "298 K": 35.7, "600 K": 52.4, "1000 K": 65.0}, "isochoric_heat_capacity_J_per_K_mol_atoms": {"50 K": 8.8, "100 K": 15.3, "200 K": 21.0, "298 K": 22.9, "600 K": 24.4, "1000 K": 24.7}, "isochoric_specific_heat_at_298_K_J_per_g_K": 0.63, "mean_on_site_force_constant_N_per_m": {"Li": 21, "Ga": 242, "Cl": 88}, "rms_displacement_along_one_axis_at_298_K_Å": {"Li": 0.222, "Ga": 0.161, "Cl": 0.187}, "rms_displacement_along_one_axis_at_0_K_Å": {"Li": 0.116, "Ga": 0.052, "Cl": 0.069}, "rms_displacement_by_axis_at_298_K_Å": {"Li": {"a": 0.197, "b": 0.246, "c": 0.22}, "Ga": {"a": 0.141, "b": 0.184, "c": 0.156}, "Cl": {"a": 0.17, "b": 0.204, "c": 0.187}}}, "ground_state": {"method": "r²SCAN", "program": "dft", "energy_above_hull_meV_per_atom": 0, "magnetic_order": "none"}, "notes_on_the_results": {"notes": ["The zone's boundary is listed only where a wave doubles the cell. The softest mode there has 66% of its kinetic energy on Cl and 32% on Ga, and moves the atoms mostly along b. Cl moves furthest."]}, "run_times": {"this_property": ["r²SCAN single point (24 atoms, 32 k-points): 31 s on 4 vCPUs (AMD EPYC).", "r²SCAN single point, 162 runs: from 8 s (24 atoms, 32 k-points) to 28 s (48 atoms, 16 k-points) on 16 vCPUs, summing to 51 min.", "r²SCAN DFPT permittivity and Born charges with their ground state (24 atoms, 18 k-points, further k-points of its own for the field's response): 21 s on 16 vCPUs (AMD EPYC).", "phonopy, phonon spectrum and thermal properties from given force constants (24 atoms): 5 s on 4 vCPUs (AMD EPYC).", "phonopy, phonon density of states from given force constants (24 atoms): 2 s on 4 vCPUs (AMD EPYC).", "phonopy, phonon dispersion from given force constants (24 atoms): 2 s on 4 vCPUs (AMD EPYC).", "Together these used 14 vCPU-hours."]}}